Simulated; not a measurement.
{"formula": "K2Zr3OF12", "space_group": "R-3m", "property": "Bader charges", "method": {"name": "r²SCAN, with Bader's analysis of the density", "program": "our DFT code", "known_error": "In our tests on over 100 crystals, our DFT code's and VASP's mean charges of an element differed by 0.01 e in the median, and by about 0.3 e at most, in perchlorates, where our DFT code's match a calculation with all the electrons."}, "notes": ["A Bader charge is not an oxidation state: in a salt it's usually smaller, and in an alloy it also counts how the atoms share the space.", "Our own script averages the atoms' charges, and gives any maximum of the density on a bond between two like atoms of a non-metal or metalloid to those atoms.", "The remaining notes are on the crystal's structure and ground state.", "The gap of a halide in r²SCAN is typically 25 to 35% too narrow, by our tests."], "values": {"mean_charges_e": {"K": 0.92, "Zr": 2.86, "O": -1.28, "F": -0.76}, "mean_basin_volumes_Å3": {"K": 19.7, "Zr": 9.3, "O": 12.8, "F": 13.7}}, "structure": {"cell": {"a": 7.697, "c": 28.701}, "sites": [["K", "3a", 0, 0, 0], ["K", "3b", 0, 0, 0.5], ["K", "6c", 0, 0, 0.1371], ["Zr", "18h", 0.1513, 0.8487, 0.2707], ["O", "6c", 0, 0, 0.286], ["F", "18f", 0.349, 0, 0], ["F", "18h", 0.1118, 0.8882, 0.5914], ["F", "18h", 0.1442, 0.8558, 0.2016], ["F", "18h", 0.162, 0.838, 0.9228]], "relaxed_in": "r²SCAN", "starting_structure": "a measured one from the Crystallography Open Database"}, "ground_state": {"method": "r²SCAN", "program": "our DFT code", "energy_above_hull_meV_per_atom": 0, "magnetic_order": "none"}, "run_times": {"this_property": ["Our DFT code, r²SCAN single point with Bader charges (36 atoms, 108 k-points): 16 s on 16 vCPUs (AMD EPYC)."]}}